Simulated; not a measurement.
{"formula": "RbPrHP3O10", "space_group": "P-1", "property": "electric field gradients and quadrupole couplings", "method": {"name": "r²SCAN", "program": "our DFT code", "known_error": "In our tests on 74 crystals, 83 quadrupole couplings of various elements lay typically 10% from the measured ones, and within 25% four times in five, though small ones can be far off."}, "notes": ["The gradients are for atoms at rest. Vzz is the tensor's principal value of largest size. A coupling is the size of eQVzz/h, for the isotope's tabulated quadrupole moment Q (Stone, IAEA, INDC(NDS)-0833, 2021). A site's number counts its element's sites in the structure's order.", "Our tests had no ²H. Where water or a CH₃, NH₃ or NH₄ group turns, a measured coupling is an average, and can be far smaller.", "Any hyperfine field from the 4f moments of Pr is left out.", "The remaining notes are on the crystal's structure and ground state.", "Pr is calculated as trivalent, with its 4f electrons held in the core, so their moment and levels are left out. Its PAW file is pslibrary's, regenerated with an added f projector that was set by agreement with VASP.", "Pr's filled 4f level can really lie above the anions' bands, and narrow the gap greatly.", "The gap in r²SCAN is usually too narrow, unless a real 4f level lies inside it."], "caution": "Some of these results are doubtful; see the notes after them.", "structure": {"cell": {"a": 7.102, "b": 7.826, "c": 8.687, "alpha": 74.23, "beta": 74.45, "gamma": 82.9}, "sites": [["Rb", "2i", 0.2042, 0.2102, 0.0268], ["Pr", "2i", 0.2281, 0.133, 0.5097], ["H", "2i", 0.3115, 0.6979, 0.0765], ["P", "2i", 0.1478, 0.5436, 0.6388], ["P", "2i", 0.3213, 0.8051, 0.3443], ["P", "2i", 0.3312, 0.7329, 0.8135], ["O", "2i", 0.0374, 0.3441, 0.3339], ["O", "2i", 0.1319, 0.9234, 0.3716], ["O", "2i", 0.1369, 0.3465, 0.676], ["O", "2i", 0.2021, 0.8947, 0.7621], ["O", "2i", 0.27, 0.6037, 0.4515], ["O", "2i", 0.2869, 0.573, 0.7449], ["O", "2i", 0.2596, 0.6453, 1.0022], ["O", "2i", 0.4039, 0.794, 0.1699], ["O", "2i", 0.4576, 0.8662, 0.4257], ["O", "2i", 0.4523, 0.2461, 0.2403]], "relaxed_in": "r²SCAN", "starting_structure": "a calculated one from the Materials Project"}, "values": {"sites": {"Rb": {"Vzz_1e21_V_per_m2": 4.51, "asymmetry": 0.93, "Vzz_axis": "at 82° to its shortest bond (to O)", "isotope": "87Rb", "quadrupole_coupling_size_MHz": 14.6, "highest_NQR_line_MHz": 8.27}, "Pr": {"Vzz_1e21_V_per_m2": null}, "H": {"Vzz_1e21_V_per_m2": 2.29, "asymmetry": 0.13, "isotope": "2H", "quadrupole_coupling_size_MHz": 0.158, "highest_NQR_line_MHz": 0.124}, "P1": {"Vzz_1e21_V_per_m2": -6.83, "asymmetry": 0.63}, "P2": {"Vzz_1e21_V_per_m2": 6.02, "asymmetry": 0.69}, "P3": {"Vzz_1e21_V_per_m2": 6.09, "asymmetry": 0.73}, "O1": {"Vzz_1e21_V_per_m2": 8.26, "asymmetry": 0.19, "isotope": "17O", "quadrupole_coupling_size_MHz": 5.11, "highest_NQR_line_MHz": 1.52}, "O2": {"Vzz_1e21_V_per_m2": 8.06, "asymmetry": 0.27, "isotope": "17O", "quadrupole_coupling_size_MHz": 4.99, "highest_NQR_line_MHz": 1.48}, "O3": {"Vzz_1e21_V_per_m2": 8.44, "asymmetry": 0.19, "isotope": "17O", "quadrupole_coupling_size_MHz": 5.23, "highest_NQR_line_MHz": 1.56}, "O4": {"Vzz_1e21_V_per_m2": 8.24, "asymmetry": 0.22, "isotope": "17O", "quadrupole_coupling_size_MHz": 5.1, "highest_NQR_line_MHz": 1.52}, "O5": {"Vzz_1e21_V_per_m2": 12.6, "asymmetry": 0.51, "isotope": "17O", "quadrupole_coupling_size_MHz": 7.78, "highest_NQR_line_MHz": 2.23}, "O6": {"Vzz_1e21_V_per_m2": 13.6, "asymmetry": 0.27, "isotope": "17O", "quadrupole_coupling_size_MHz": 8.42, "highest_NQR_line_MHz": 2.49}, "O7": {"Vzz_1e21_V_per_m2": 11.3, "asymmetry": 0.84, "isotope": "17O", "quadrupole_coupling_size_MHz": 7.0, "highest_NQR_line_MHz": 1.9}, "O8": {"Vzz_1e21_V_per_m2": 8.12, "asymmetry": 0.23, "isotope": "17O", "quadrupole_coupling_size_MHz": 5.03, "highest_NQR_line_MHz": 1.49}, "O9": {"Vzz_1e21_V_per_m2": 8.5, "asymmetry": 0.23, "isotope": "17O", "quadrupole_coupling_size_MHz": 5.26, "highest_NQR_line_MHz": 1.56}, "O10": {"Vzz_1e21_V_per_m2": 8.45, "asymmetry": 0.31, "isotope": "17O", "quadrupole_coupling_size_MHz": 5.23, "highest_NQR_line_MHz": 1.54}}}, "ground_state": {"method": "r²SCAN", "program": "our DFT code", "energy_above_hull_meV_per_atom": 0, "magnetic_order_without_4f_moments": "none"}, "notes_on_the_results": {"notes": ["In 10²¹ V/m², Vzz comes out as +6.44 (asymmetry 0.50) at Pr. That isn't given as a value, since the 4f electrons are frozen as a round shell, which leaves out their own gradient.", "Where the asymmetry is near 1, Vzz's sign and axis say little.", "The remaining notes are on the crystal's structure and ground state.", "Learned potentials relaxed some other structures of this formula and put them higher, and DFT didn't calculate them, so one may still be lower."]}, "run_times": {"this_property": ["Our DFT code, r²SCAN single point with electric field gradients (32 atoms, 100 k-points): 23 s on 16 vCPUs (AMD EPYC)."]}}